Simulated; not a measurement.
{"step": "Ru(PhEt)(chd)* + O* → Ru(chd)* + cyclo[C(CH2CH3)CH(O)CHCHCHCH]*", "covered_by": "O*, 10 in the cell, or 5.9 a nm²", "abbreviations": {"PhEt": "ethylbenzene, C8H10", "chd": "1,3-cyclohexadiene, C6H8"}, "face": "Ru(10-15)", "about": "Part of a network of reactions for the thermal atomic layer deposition of Ru on itself. The slab was cut from the crystal at rev-vdW-DF2's lattice (a = 2.711, c = 4.276 Å), and is 7.2 Å thick, with its lowest 50% of atoms held. It has narrow (0001) terraces, between steps of both close-packed sorts. In rev-vdW-DF2's tests of this slab with Cl, CO and an adatom, a finer k-mesh than the energies' moved an energy of adsorption by up to 0.01 eV (0.6%), a wider cell (where the site was the same) by 0.01 eV (0.6%), and more held layers by 0.13 eV (7.0%), where the percentages are of those energies' mean size.", "method": "Plane-wave PAW DFT in our DFT code. rev-vdW-DF2 made the structures and vibrations, from starts that learned potentials proposed, and r²SCAN+rVV10, optB88-vdW and RPBE are single points on those structures. optB88-vdW is close kin to rev-vdW-DF2, so their agreement shows little. RPBE has no dispersion, so it binds large fragments too weakly, to the slab and to each other. A star marks what is adsorbed. Energies are electronic, with no zero-point energy unless they say so. PET-MAD ran with D3 dispersion. The slab is Ru100, with its lowest 50 atoms held, in a cell of 1.69 nm² by 25 Å, with a dipole correction. Its k-mesh is 2×2 shifted for structures and 2×2 shifted for energies, which are extrapolated from a Gaussian smearing of 0.2 eV. Each energy had a search for lower electronic states. rev-vdW-DF2's also tested for a magnet, and the other methods have spin only where it found one. In a bond or a structure the slab's atoms are marked (s) and the layer's (l), and z is from the slab's highest atom under the layer alone. Atoms count as bonded within 1.22 times the sum of their covalent radii plus 0.1 Å, and hollows of different stacking aren't told apart. Wavenumbers are with the slab held still, so by the reduced mass the stretch of a bond to one of its atoms is too low, by up to about half where that atom is much the lighter. The layer is held still too, so the stretch of a heavy atom's bond to one of its light atoms can be several times too low. The layer's copies are spectators, and whatever the equation names is added to them. Every structure has that same count, which stay whole on the slab but are arranged anew, and its energy is taken against the layer alone, as its own search arranged it, which needn't be the lowest way. What is added can squeeze the spectators into the rest of a small cell, which can cost more than on a wide face at this coverage. Only a metal atom that is added, bare or in a complex, may bond to spectators, and not if one of its ligands is their like. Any other bond to one counts as another species, and so as another step. Whether such a layer would form, or last at a process's temperature, isn't tested here. Each reactant and product is at its lowest found, in a cell of its own with the whole layer. But Ru(PhEt)(chd)* was sought by landing the free molecule, so a lower form may lie behind a barrier. A path may pass through such a form, and the values still count from the given one.", "the_layer_alone_in_rev-vdW-DF2": {"copies_by_their_bonds": {"O to 3 Ru": 8, "O to 2 Ru": 2}}, "search": "The learned potential PET-MAD began 32 scans, tried tops in 80 further arrangements of the spectators, and refined the lowest. A further search put DFT's top on the clean face among the spectators. Another search began from a low pose of Ru(PhEt)(chd)* that DFT had relaxed. DFT tried only the lowest few paths, and a lower one may exist. Moves between sites, of the spectators too, are taken to be faster than the step.", "known_errors": ["Against 15 barriers of small molecules on Ru, Rh, Ir and NiAl, derived from measurements (three are those of functionals that match molecular beams, one of them RPBE), the mean absolute error was 0.41 eV (46% of the mean size) in rev-vdW-DF2, 0.50 (55%) in r²SCAN+rVV10, 0.35 (39%) in optB88-vdW and 0.16 (18%) in RPBE. On average rev-vdW-DF2 put the 7 from the gas 0.56 eV (77%) too low, the 5 splittings on the surface 0.29 eV (31%) too low and the 3 recombinations 0.28 eV (22%) too high. In rev-vdW-DF2, 29 differences between them of over 0.2 eV (0.87 on average) were 58% off, and 86% had the right sign. So rev-vdW-DF2 missed our pass mark (0.2 eV and 25%, with differences under 50% off and 85% right in sign). RPBE met it. Trends between faces are barely tested. No measured case had a halogen, a precursor or a large ligand, or was on Mo or a silicide.", "In all 26 whole reactions that were checked against tabulated enthalpies (of metal halides, carbonyls and RuO₄), all four methods put the way from the gaseous precursor to the film too far uphill, by a mean 1.6 to 1.9 eV a molecule (47% to 57% of the mean size). Their spread doesn't show this error, and how it's shared among the steps is unknown.", "That check is of clean faces. Among spectators only two values were checked, water's binding among O on Ru and CO's barrier to burning among O on Rh (with 0.44 of a layer, against the measured 0.5), and the mean absolute error was 0.18 eV (20% of the mean size) in rev-vdW-DF2, 0.33 (37%) in r²SCAN+rVV10, 0.18 (21%) in optB88-vdW and 0.27 (30%) in RPBE. These are too few for a pass.", "A lower arrangement may exist. A fragment that is no step's reactant has seldom had such a start.", "Of 161 random states and tops on covered faces, a search twice as long from another seed found one lower by over 0.1 eV for 29 (18%), by 1.12 eV at most, and only a higher one for 25. It found one for 1 of the 2 that had none.", "In 14 random cases with no spin in the narrower cells, VASP's r²SCAN+rVV10 gave the saddles' heights over their two ends within 0.008 eV of this program's on average (1.0% of their mean size), and 0.04 eV at worst."], "outcome": "On the lowest proposed path DFT couldn't converge this step's saddle, so the barrier is only an estimate, which may be too high or too low. The top is no stationary point: DFT relaxed it with its reacting coordinates held where PET-MAD's path was highest, and with springs on any other bond within the adsorbate that was about to part. ", "top_above_the_reactants_eV": {"clean": {"r²SCAN+rVV10": 2.9, "optB88-vdW": 2.51, "RPBE": 2.67}}, "in_rev-vdW-DF2": {"apart": {"Ru(PhEt)(chd)*": "Ru to 5 Ru; C to 1 Ru (×7); C to 2 Ru", "O*": "O to 3 Ru"}, "at_the_top": {"bonds_to_the_slab_Å": {"Ru1–Ru(s)": [2.47, 2.55, 2.56, 2.58, 2.64], "C12–Ru(s)": [2.31], "C14–Ru(s)": [2.33], "C16–Ru(s)": [2.2], "C20–Ru(s)": [2.22], "C22–Ru(s)": [2.4], "C32–Ru(s)": [2.17], "O34–Ru(s)": [1.99, 2.13]}, "own_bonds_Å": {"C2–C6": 1.53, "C6–C9": 1.5, "C9–C10": 1.44, "C10–C12": 1.46, "C12–C14": 1.42, "C14–C16": 1.44, "C9–C18": 1.39, "C16–C18": 1.44, "C20–C22": 1.47, "Ru1–C24": 2.11, "C22–C24": 1.47, "C24–C26": 1.53, "C26–C29": 1.53, "C20–C32": 1.44, "C29–C32": 1.51}, "bader_charge_e": -0.82, "bader_charges_e": {"Ru1": 0.17, "C2": 0.03, "C6": 0.04, "C9": 0.01, "C10": 0.15, "C12": -0.09, "C14": -0.09, "C16": -0.13, "C18": -0.06, "C20": -0.17, "C22": -0.13, "C24": -0.17, "C26": 0.03, "C29": 0.06, "C32": -0.13, "O34": -0.79}, "work_function_eV": {"the_layer_alone": 5.87, "with_it": 4.55}, "to_the_nearest_spectators_Å": ["H21–O(l) 2.47", "H8–O(l) 2.72", "C12–O(l) 2.79"]}}, "notes": ["Some of the clean face's values are from a cell of another width."], "doubts": ["Some of these results are doubtful; see the notes after them."], "notes_on_the_results": {"doubts": ["Ru(PhEt)(chd)* is 0.27 eV higher in rev-vdW-DF2 in the lowest pose found with no bond past the usual limit.", "Ru(PhEt)(chd)* on the clean face is 0.23 eV higher in rev-vdW-DF2 in the lowest pose found with no bond past the usual limit.", "Ru(PhEt)(chd)* on the clean face has a ring that lies on the slab, and holds its Ru by only one carbon, so it's well on the way to splitting.", "In rev-vdW-DF2 1 of 3 starts of Ru(PhEt)(chd)* on the clean face didn't stay as they were. The lowest of those became Ru(PhEt)* + chd*, 0.43 eV above the given state, which may be short-lived.", "On the clean face, past the top the new bond has formed, but the products are still joined. DFT didn't follow the rest of the way, so the barrier may be too low."]}, "run_times": ["a search for a fragment's layers with the learned potential PET-MAD (140 atoms): 4,876 s on 16 vCPUs (AMD EPYC).", "anneals by molecular dynamics, and relaxations with a learned potential, and not DFT (110 atoms): 48 s on one shared H100.", "relaxations with a learned potential, and not DFT (110 atoms): 1 s on one shared H100.", "rev-vdW-DF2 relaxation of a slab in our DFT code, 5 runs (110 atoms): 116 to 329 s each on 16 vCPUs (AMD EPYC).", "rev-vdW-DF2 single point on a slab in our DFT code, with a search for lower electronic states, 4 runs (110 to 144 atoms): 81 to 1,142 s each on 16 vCPUs (AMD EPYC, Intel Xeon).", "a search for a fragment's poses with the learned potential PET-MAD (133 atoms): 1,886 s on 16 vCPUs (AMD EPYC).", "a search for a step's saddles with the learned potential PET-MAD, 4 runs (134 to 144 atoms): 925 to 7,049 s each on 16 vCPUs (AMD EPYC, Intel Xeon).", "a search for a fragment's poses among spectators with the learned potential PET-MAD (143 atoms): 2,244 s on 16 vCPUs (AMD EPYC).", "rev-vdW-DF2 search for a saddle and its ends in our DFT code, with the learned potential PET-MAD choosing the steps, 3 runs (144 atoms): 4,829 to 5,898 s each on 16 vCPUs (AMD EPYC, Intel Xeon).", "r²SCAN+rVV10 single point on a slab in our DFT code, with a search for lower electronic states, 2 runs (110 to 144 atoms): 335 to 733 s each on 16 vCPUs (AMD EPYC, Intel Xeon).", "optB88-vdW single point on a slab in our DFT code, with a search for lower electronic states, 2 runs (110 to 144 atoms): 96 to 243 s each on 16 vCPUs (AMD EPYC, Intel Xeon).", "RPBE single point on a slab in our DFT code, with a search for lower electronic states, 2 runs (110 to 144 atoms): 61 to 242 s each on 16 vCPUs (AMD EPYC, Intel Xeon).", "rev-vdW-DF2 force constants of an adsorbate by finite differences in our DFT code, 6 runs (144 atoms): 1,189 to 4,331 s each on 16 vCPUs (AMD EPYC, Intel Xeon)."]}